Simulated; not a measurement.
{"title": "Os dissolved in Mo", "series": ["Guests in Mo, on the host's site", "Os in elemental metals, on the host's site"], "method": "Plane-wave PAW DFT in our DFT code, in a neutral periodic cell of the ideal crystal, of fixed size, at 0 K, with no zero-point energy or spin–orbit coupling. The learned potential PET-OMat-S 1.0 proposed starting structures, and gives none of the values. r²SCAN relaxed them with quicker settings: a 2×2×2 k-mesh, a smearing of 0.2 eV, coarser grids, larger cores for a host's late metals, and plane waves that fade out around 390 eV. r²SCAN's energies are single points at those structures, on a 5×5×5 mesh (interpolated from a coarser one) with that cutoff at 570 eV and a search for lower electronic and magnetic states, and are extrapolated from a smearing of 0.1 eV to none. PBEsol, RPBE and optB86b-vdW gave single points on the coarse mesh, with spin only where r²SCAN has moments and with those structures stretched to each one's own lattice, and take r²SCAN's correction for the mesh.", "definitions": "A solution energy is that of putting one guest atom in the crystal, and is positive where that costs energy. The guest comes from hexagonal close-packed Os. A removed host atom joins the host. A relaxation volume is by how much the defect would swell a free crystal, from the cell's pressure. The strain energy is roughly what that swelling would take off the solution energy, and hasn't been taken off. A route's highest saddle includes the making of any vacancy, and so is its activation energy in equilibrium, along its easiest direction. Routes and sites that aren't listed aren't compared, and may be lower.", "known_errors": "These solution energies haven't been checked against measurements. In metals, solutes' activation energies by vacancies were on average 6% off the measured ones, and their differences 74%. That misses our mark for the differences. In tests, a final mesh 1.6 times as dense moved 9 solution energies by 0.03 eV on average (0.9% of their size, and 0.06 eV at most). Cells of twice the size moved 15 solution energies by 0.05 eV on average (1.4% of their size, and 0.19 eV at most). VASP in our DFT code's place moved 9 solution energies by 0.01 eV on average (0.3% of their size, and 0.03 eV at most).", "host": {"name": "Mo", "structure": "body-centred cubic", "space_group": "Im-3m (229)", "r²SCAN lattice constants, Å": [3.151, 3.151, 3.151], "r²SCAN bulk modulus, GPa": 273, "supercell": "108 sites, at least 13.37 Å from their images"}, "sites": {"on the Mo site": {"solution energy, eV": {"r²SCAN": 0.51, "PBEsol": 0.56, "RPBE": 0.52, "optB86b-vdW": 0.51}, "agreement": "r²SCAN, PBEsol, RPBE and optB86b-vdW put it from 0.51 to 0.56 eV, a spread of 10% of r²SCAN's value.", "in r²SCAN": {"guest's nearest atoms' distances, Å": {"Mo": [2.74, 2.74, 2.74, 2.74, 2.74, 2.74, 2.74, 2.74, 3.12, 3.12, 3.12, 3.12, 3.12, 3.13]}, "guest's Bader charge, e": -1.23, "guest's Bader volume, Å³": 19.4, "guest's moment, μB": 0.0, "relaxation volume, Å³": -1.5, "those distances in the perfect crystal, Å": {"Mo": [2.73, 2.73, 2.73, 2.73, 2.73, 2.73, 2.73, 2.73, 3.15, 3.15, 3.15, 3.15, 3.15, 3.15]}, "guest's distance from the site, Å": 0.0, "largest move of a host atom, Å": 0.03, "strain energy of the fixed cell, eV": 0.0, "atoms around the guest (x y z from it, Å)": "Mo -1.58 -1.58 -1.58; Mo -1.58 -1.58 1.58; Mo 1.58 -1.58 -1.58; Mo 1.58 -1.58 1.58; Mo -1.58 1.59 -1.58; Mo 1.58 1.59 -1.58; Mo -1.58 1.59 1.58; Mo 1.58 1.59 1.58; Mo 0.00 -3.12 0.00; Mo 0.00 0.00 -3.12; Mo 3.12 0.00 0.00; Mo 0.00 0.00 3.12; Mo -3.12 0.00 0.00; Mo 0.00 3.13 0.00"}}}, "compared": {"each route's highest saddle over the guest on its lowest site, eV": {"by vacancies": {"r²SCAN": 4.12, "PBEsol": 3.84, "RPBE": 3.61, "optB86b-vdW": 3.7}}}, "run_times": ["r²SCAN relaxation of the perfect supercell, in our DFT code (108 atoms): 127 s on 16 vCPUs (AMD EPYC).", "r²SCAN single points at the full cutoff, on the fine mesh with a search for lower electronic states, and on the coarse mesh, in our DFT code (108 atoms): 1,754 s on 32 vCPUs (AMD EPYC).", "single points in PBEsol, RPBE, optB86b-vdW, in our DFT code (108 atoms): 596 s on 8 vCPUs (Intel Xeon).", "relaxations of a reference crystal or molecule in each functional, in our DFT code, 4 runs (1 to 2 atoms): 12 to 20 s each on 8 vCPUs (AMD EPYC, Intel Xeon).", "a search for single sites' forms with the learned potential PET-OMat-S 1.0, which only proposes structures (108 atoms): 52 s on 4 vCPUs (AMD EPYC).", "r²SCAN relaxations of one site, in our DFT code (108 atoms): 295 s on 8 vCPUs (AMD EPYC 9755).", "r²SCAN single points at the full cutoff, on the fine mesh with a search for lower electronic states, and on the coarse mesh, in our DFT code (108 atoms): 59 s on one H100.", "single points in PBEsol, RPBE, optB86b-vdW, in our DFT code (108 atoms): 12 s on one H100."]}